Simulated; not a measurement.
{"formula": "C11H11NO3", "space_group": "P-1", "property": "orbital make-up of the electronic states", "method": {"name": "r²SCAN+rVV10, with Löwdin's projections of the states", "program": "our DFT code", "known_error": "In our tests on 61 crystals, our DFT code and VASP agreed within 0.05 eV on a centre and 1 point on a share nine times in ten, but another choice of orbitals often changes a share by 10 to 60% of itself, and typically moves a centre by 0.1 eV, or by 0.3 for an early metal's d and 0.7 for a metal's p."}, "notes": ["Our DFT code projects the states on free atoms' orbitals, made orthogonal by Löwdin's method, and our own script averages over energy, so counts and shares are approximate.", "A shell's centre is the mean energy of the middle 80% of its filled states, over all its element's atoms, and its marks are the means around their 10% and 90% points. Its count includes its share of the bonds, so a formally empty shell has one too.", "Energies are from the valence-band top, and states are counted down to −12 eV. A shell may have gaps between its marks, so its centre is a mean and needn't be a level. Weight in a distant band can pull a mark far out, and the centre too.", "The shares of the highest filled and the lowest empty state are means over any states that are degenerate with them. Those within 0.3 eV can differ, since a flatter band nearby can outweigh that state.", "The rest of the states lies in shells that aren't named, such as most elements' outer s, or in no orbital, as between the atoms.", "The remaining notes are on the crystal's structure and ground state.", "In a crystal of molecules, the gap in r²SCAN+rVV10 was typically 35 to 45% narrower than by G₀W₀ in our tests."], "caution": "Some of these results are doubtful; see the notes after them.", "values": {"filled_shells": {"C 2p": {"electrons_per_atom": 2.6, "centre_eV": -5.36, "lower_mark_eV": -9.4, "upper_mark_eV": -1.8}, "H 1s": {"electrons_per_atom": 0.6, "centre_eV": -5.67, "lower_mark_eV": -9.6, "upper_mark_eV": -3.6}, "O 2p": {"electrons_per_atom": 4.5, "centre_eV": -4.25, "lower_mark_eV": -8.2, "upper_mark_eV": -1.1}, "N 2p": {"electrons_per_atom": 3.7, "centre_eV": -6.58, "lower_mark_eV": -11.3, "upper_mark_eV": -1.5}}, "shares_within_0.3_eV_of_the_valence_band_top_percent": {"C 2p": 70, "O 2p": 24, "N 2p": 4, "the rest": 1}, "shares_within_0.3_eV_of_the_conduction_band_bottom_percent": {"C 2p": 81, "N 2p": 10, "O 2p": 3, "H 1s": 1, "the rest": 5}, "shares_of_the_highest_filled_state_percent": {"C 2p": 71, "O 2p": 24, "N 2p": 4, "the rest": 1}, "shares_of_the_lowest_empty_state_percent": {"C 2p": 78, "N 2p": 13, "O 2p": 2, "H 1s": 1, "the rest": 6}}, "structure": {"cell": {"a": 5.586, "b": 8.877, "c": 10.276, "alpha": 102.25, "beta": 102.64, "gamma": 100.64}, "sites": [["C", "2i", 0.0043, 0.2407, 0.0075], ["C", "2i", 0.055, 0.4384, 0.7429], ["C", "2i", 0.0504, 0.7132, 0.1204], ["C", "2i", 0.0904, 0.1266, 0.2393], ["C", "2i", 0.1016, 0.7978, 0.4564], ["C", "2i", 0.1574, 0.9207, 0.8535], ["C", "2i", 0.1798, 0.6903, 0.3424], ["C", "2i", 0.2411, 0.2881, 0.0987], ["C", "2i", 0.2378, 0.7734, 0.2369], ["C", "2i", 0.2827, 0.2265, 0.2147], ["C", "2i", 0.3874, 0.6188, 0.4086], ["H", "2i", 0.0538, 0.1536, 0.5876], ["H", "2i", 0.044, 0.729, 0.5256], ["H", "2i", 0.1181, 0.0773, 0.3275], ["H", "2i", 0.2628, 0.8962, 0.5172], ["H", "2i", 0.3153, 0.5472, 0.4722], ["H", "2i", 0.3628, 0.9006, 0.0381], ["H", "2i", 0.3928, 0.3661, 0.078], ["H", "2i", 0.3999, 0.8701, 0.2535], ["H", "2i", 0.4529, 0.5451, 0.3315], ["H", "2i", 0.4516, 0.2862, 0.5249], ["H", "2i", 0.4714, 0.2593, 0.2838], ["O", "2i", 0.1329, 0.4126, 0.8708], ["O", "2i", 0.17, 0.5464, 0.7109], ["O", "2i", 0.3422, 0.0119, 0.838], ["N", "2i", 0.1853, 0.8604, 0.9677]], "relaxed_in": "r²SCAN+rVV10", "starting_structure": "a measured one from the Crystallography Open Database"}, "ground_state": {"method": "r²SCAN+rVV10", "program": "our DFT code", "energy_above_hull_meV_per_atom": 193, "magnetic_order": "none"}, "notes_on_the_results": {"notes": ["What a shell has below the lowest energy that is counted, as in the 2s bands of N, O and F, is left out, so its count can be short. That limit may run through a band here, so the marks and centres of N 2p may depend on it."]}, "run_times": {"this_property": ["Our DFT code, r²SCAN+rVV10 single point with density of states (52 atoms, 45 k-points, 462-point k-mesh for the density of states): 1.8 min on 16 vCPUs (AMD EPYC)."]}}